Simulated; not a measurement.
{"formula": "CuGaTe2", "space_group": "I-42d", "property": "relaxed structure and ground state", "method": {"name": "AM05", "program": "VASP 6.6.1", "in_general": "The crystal is relaxed with density functional theory in VASP, a plane-wave PAW code, using AM05, a GGA functional, with spin. DFT starts from a learned potential's guess (PET-MAD or PET-OMat) where that lies near the starting structure, and from the starting structure too where the guess goes far. A few collinear magnetic orders are tried wherever a moment survives, and the relaxation keeps the starting symmetry unless such an order lowers it. All this is at 0 K, for perfectly ordered crystals, without zero-point energy, spin–orbit coupling, a Hubbard U or long-range dispersion forces. VASP gives the energies, forces and stresses, and our own optimiser moves the atoms and the cell, with the stress corrected for the finite cutoff.", "caveats": ["Spin–orbit coupling, which is left out, may narrow or close this gap. In our tests on 257 tellurides, pooled over methods from PBE and r²SCAN to hybrids and G₀W₀, it took 0.2 eV off the gap in the median, and up to 0.6."]}, "structure": {"cell": {"a": 6.003, "c": 11.987}, "sites": [["Cu", "4a", 0, 0, 0], ["Ga", "4b", 0, 0, 0.5], ["Te", "8d", 0.2357, 0.25, 0.125]], "relaxed_in": "AM05", "starting_structure": "a calculated one from the Materials Project", "before_relaxation": {"space_group": "I-42d", "cell": {"a": 6.025, "c": 12.025}, "sites": [["Cu", "4a", 0, 0, 0], ["Ga", "4b", 0, 0, 0.5], ["Te", "8d", 0.2386, 0.25, 0.125]]}}, "values": {"volume_Å3_per_atom": 27.0, "density_g_per_cm3": 5.97, "formation_energy_eV_per_atom": -0.246, "band_gap_eV": 0.35, "least_direct_gap_eV": 0.35, "magnetic_order": "none"}, "measured": ["Measured at an unlisted temperature: a = 5.994 Å and c = 11.910 Å (Hahn et al., Zeitschrift für anorganische und allgemeine Chemie 271, 153, 1953; COD 1542204). The relaxed volume is 0.9% larger. Only the cell is compared, since that entry's coordinates are uncertain."], "notes_on_the_results": {"notes": ["Relaxed CuGaTe₂: space group I-42d, 8 atoms in the primitive cell, 27.00 Å³ per atom, 5.97 g/cm³", "Neighbours: Cu has 4 Te at 2.55 Å [CuTe₄ tetrahedron]. Ga has 4 Te at 2.65 Å [GaTe₄ tetrahedron]. Te has 2 Cu at 2.55 Å and 2 Ga at 2.65 Å.", "Formation energy: −0.246 eV per atom, from fcc Cu (space group Fm-3m), α-Ga (space group Cmce) and trigonal Te (space group P3_121).", "Magnetism: no moments survive from a start with parallel spins.", "Band gap (AM05): 0.35 eV, direct, at Γ. Spin–orbit coupling, which is left out, may narrow or close this gap. In our tests on 257 tellurides, pooled over methods from PBE and r²SCAN to hybrids and G₀W₀, it took 0.2 eV off the gap in the median, and up to 0.6."]}, "run_times": {"this_calculation": ["VASP, AM05 single point, 3 runs (8 atoms): from 22 s (3×3×3 k-mesh, spin-polarised, light settings) to 77 s (5×5×5 k-mesh) on 16 vCPUs, summing to 2.1 min.", "The learned potential PET-OMat, finite-difference Hessian to precondition DFT's relaxation (8 atoms): 15 s on 4 vCPUs (Intel Xeon).", "VASP, AM05 relaxation (8 atoms, 75 k-points, 3 steps): 46 s on 16 vCPUs (Intel Xeon).", "VASP, AM05 single point with band energies (8 atoms, 5×5×5 k-mesh, bands at 86 k-points): 90 s on 16 vCPUs (AMD EPYC).", "Together these used 71 vCPU-minutes."]}}